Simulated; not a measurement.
{"formula": "C6H12O6", "space_group": "P2_1", "property": "band gap", "method": {"name": "HSE06, without phonons or spin–orbit coupling, but for the values that name the coupling", "program": "dft", "known_error": "In our tests on crystals of molecules or rare-gas atoms, HSE06's gap was 2 to 4.6 eV narrower than our G₀W₀'s and 3.8 narrower than one measured band gap, though 0.3 above one edge of absorption."}, "notes": ["HSE06's band edges were sought on its k-mesh, at points where the ground state's bands lie at or near their edges, and where its own levels pointed to a narrower gap. So a place that symmetry doesn't fix is usually taken from those bands, and is only rough.", "Coordinates of k are in the reciprocal axes of the conventional cell."], "values": {"band_gap_eV": 7.33, "gap_type": "indirect", "valence_top_at": "zone-boundary point k = (0.5, 0, −0.5)", "conduction_bottom_at": "near k = (0, 0.33, 0.5)", "least_direct_gap_eV": 7.47, "least_direct_gap_at": "near k = (0, 0.33, 0.5)", "band_gap_with_spin_orbit_eV": 7.33}, "structure": {"cell": {"a": 6.148, "b": 8.94, "c": 6.737, "beta": 107.36}, "sites": [["C", "2a", 0.0468, 0, 0.2946], ["C", "2a", 0.063, 0.024, 0.0751], ["C", "2a", 0.1042, 0.8392, 0.3646], ["C", "2a", 0.3031, 0.9832, 0.071], ["C", "2a", 0.3358, 0.7882, 0.3506], ["C", "2a", 0.362, 0.8231, 0.1374], ["H", "2a", 0.0232, 0.2671, 0.7396], ["H", "2a", 0.0373, 0.1432, 0.0379], ["H", "2a", 0.1129, 0.1922, 0.4354], ["H", "2a", 0.1273, 0.523, 0.7027], ["H", "2a", 0.1617, 0.8939, 0.6631], ["H", "2a", 0.1869, 0.499, 0.1858], ["H", "2a", 0.2481, 0.7497, 0.0214], ["H", "2a", 0.3537, 0.1046, 0.8468], ["H", "2a", 0.368, 0.3484, 0.9628], ["H", "2a", 0.4235, 0.0579, 0.1801], ["H", "2a", 0.4733, 0.8446, 0.4698], ["H", "2a", 0.4873, 0.1067, 0.5481], ["O", "2a", 0.0823, 0.8156, 0.5652], ["O", "2a", 0.1083, 0.4363, 0.0667], ["O", "2a", 0.199, 0.0984, 0.436], ["O", "2a", 0.3302, 0.9979, 0.8699], ["O", "2a", 0.3511, 0.6308, 0.387], ["O", "2a", 0.4078, 0.2916, 0.8547]], "relaxed_in": "r²SCAN+rVV10", "starting_structure": "a measured one from the Crystallography Open Database"}, "ground_state": {"method": "r²SCAN+rVV10", "program": "dft", "energy_above_hull_meV_per_atom": 192, "band_gap_eV": 6.0, "magnetic_order": "none"}, "notes_on_the_results": {"notes": ["Spin–orbit coupling doesn't change the gap in r²SCAN on this structure, and so is taken not to change HSE06's.", "The remaining notes are on the crystal's structure and ground state.", "Its volume ends 5% smaller than in the measured structure from which it began. The calculation leaves out thermal and zero-point expansion.", "Another structure of this formula, a measured one (COD 5000199) in space group P2_12_12_1, made of separate C₃H₆O₃ molecules, lies 42 meV per atom below the crystal."]}, "run_times": {"this_property": ["HSE06 single point with band energies (48 atoms, 20 k-points, bands at 7 k-points): 41 s on 16 vCPUs (Intel Xeon).", "r²SCAN single point, 2 runs (48 atoms): 10 s (36 k-points) and 15 s (120 k-points) on 16 vCPUs (Intel Xeon).", "r²SCAN single point with band energies, 2 runs (48 atoms, 36 k-points): 8 s (bands at 43 k-points) and 14 s (bands at 88 k-points) on 16 vCPUs (AMD EPYC).", "r²SCAN+SOC single point with band energies (48 atoms, 36 k-points, with a search for the band edges over many further k-points): 1.7 min on 16 vCPUs (Intel Xeon).", "Together these used 51 vCPU-minutes.", "Of these, the runs added for a study of the band edges with spin–orbit coupling (methods run: r²SCAN, r²SCAN+SOC) used 40 vCPU-minutes.", "A calculation may also rest on runs that weren't added for it."]}}